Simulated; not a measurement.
{"formula": "ZrTiZnIn", "space_group": "P4mm", "property": "Bader charges", "method": {"name": "r²SCAN, with Bader's analysis of the density", "program": "our DFT code", "known_error": "In our tests on over 100 crystals, our DFT code's and VASP's mean charges of an element differed by 0.01 e in the median, and by about 0.3 e at most, in perchlorates, where our DFT code's match a calculation with all the electrons."}, "notes": ["A Bader charge is not an oxidation state: in a salt it's usually smaller, and in an alloy it also counts how the atoms share the space.", "Our own script averages the atoms' charges, and gives any maximum of the density on a bond between two like atoms of a non-metal or metalloid to those atoms.", "Electrons between the atoms, as in an electride, count as an atom's unless the density has a maximum there.", "The remaining notes are on the crystal's structure and ground state.", "r²SCAN can give a metal moments that are too large, or that the real one lacks, and can choose the wrong order."], "caution": "The crystal's structure or ground state is in some doubt; see the notes after the results.", "values": {"mean_charges_e": {"Zr": 0.93, "Ti": 1.0, "Zn": -1.08, "In": -0.84}, "mean_basin_volumes_Å3": {"Zr": 17.1, "Ti": 13.4, "Zn": 19.8, "In": 24.8}}, "structure": {"cell": {"a": 3.011, "c": 8.284}, "sites": [["Zr", "1a", 0, 0, 0], ["Ti", "1a", 0, 0, 0.4531], ["Zn", "1b", 0.5, 0.5, 0.2365], ["In", "1b", 0.5, 0.5, 0.715]], "relaxed_in": "r²SCAN", "starting_structure": "a calculated one from the Alexandria database"}, "ground_state": {"method": "r²SCAN", "program": "our DFT code", "energy_above_hull_meV_per_atom": 57, "magnetic_order": "ferromagnetic", "kind_of_order_is_decided_in_this_method": false}, "notes_on_the_results": {"notes": ["The remaining notes are on the crystal's structure and ground state.", "The magnetic order is undecided, since the lowest states are too close to rank with confidence."]}, "run_times": {"this_property": ["Our DFT code, r²SCAN single point with Bader charges (4 atoms, 3,072 k-points, spin-polarised): 2.2 min on 4 vCPUs (AMD EPYC)."]}}